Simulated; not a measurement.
{"film": "Co", "face": "Co(0001)", "precursor": "Co(iPr-amd)2", "co_reactants": ["O2"], "abbreviations": {"HiPr-amd": "N,N'-diisopropylacetamidine, C8H18N2", "iPr-amd": "N,N'-diisopropylacetamidinate, C8H17N2"}, "about": "A calculated cycle of thermal atomic layer deposition (ALD), in growth on one face of the film itself, so it says nothing of nucleation on another material. Its values are calculated, and use a measurement only where they say so. The precursor and the process may never have been tried, and volatility wasn't calculated. * marks an adsorbed species, (g) a gas and (s) a solid. Formulas show which atoms are joined, and no multiple bonds.", "caveat": "In rev-vdW-DF2's tests of this slab with Cl, CO and an adatom, a finer k-mesh than the energies' moved an energy of adsorption by up to 0.02 eV (1.2%), a wider cell (where the site was the same) by 0.01 eV (0.7%), and more held layers by 0.02 eV (0.9%), where the percentages are of those energies' mean size. r²SCAN+rVV10 makes the clean slab a stronger magnet than rev-vdW-DF2 does (1.80 μB an atom against 1.67), and can stand apart on it: counted from CH₄ and H₂, it puts a C atom 0.67 eV higher, against at most 0.13 on the pure metals without spin.", "series": ["Thermal ALD on Co(0001) with O2, in which the metal's precursor changes", "Thermal ALD on Co(0001) from Co(iPr-amd)2, in which the co-reactant changes", "Thermal ALD from Co(iPr-amd)2 and O2, in which the film or its face changes"], "conditions": "Co(iPr-amd)2 at 10 Pa for 2 s, then O2 at 100 Pa for 10 s, each followed by 5 s in vacuum.", "method": {"slab": "The slab was cut from the crystal at rev-vdW-DF2's lattice (a = 2.478, c = 4.003 Å), and is 6.0 Å thick, with its lowest 50% of atoms held. It's a magnet in rev-vdW-DF2, with up to 1.7 μB on an atom, and the learned potentials that proposed its structures take no spin.", "dft": "Plane-wave PAW DFT in our DFT code. Each adsorbed fragment and each step was calculated alone on a slab about 11 to 14 Å wide. Learned potentials proposed poses and paths, and rev-vdW-DF2 gave the structures and the adsorbates' harmonic vibrations. r²SCAN+rVV10, optB88-vdW and RPBE are single points on those. optB88-vdW is close kin to rev-vdW-DF2, so their agreement shows little. RPBE has no dispersion, and can leave a molecule unbound on those structures, which acts as a false barrier to its landing, so its kinetics means little for bulky precursors.", "network": "The steps were listed by rule: the loss of each ligand, the scissions of small fragments, chosen transfers of H and of ligands, and the ways to volatile products. A step outside that list may be faster. A metal complex or silane that any of our cycles doses is taken only in the pose in which it lands, even where a step makes it on the face. Some have a form that is lower by 0.2 to about 2 eV, so such a step can be far too slow. A larger ligand breaks down only by the one or two routes that a rough search with the learned potential PET-MAD found easiest, and takes H in one order. That choice matters: for one Ru precursor, adding other cycles' carbon fragments cut the growth 7 to 600 times, and the precursor's own deposition thousands of times.", "rates": "Harmonic transition-state theory, on the adsorbates' own modes less a saddle's lowest, with those under 50 cm⁻¹ raised to that, and ideal gases with their full entropy. There's no tunnelling, and equivalent paths count once. Diffusion and a molecule's landing in its adsorbed state are assumed to have no barrier. An atom joins or leaves a solid, with no barrier, as a bare adatom. On a flat face a lone one usually lies well above the solid, so the last ligand may leave more easily at a real step or island. A metal atom can also do so with one of the face's O, as at a kink, and in a further run with one halogen. Either can give etching, which may or may not be real. Where DFT's layers of a compound film's own elements, or of Al or Zn, gather into islands, atoms also pass straight between those and the solids, which can speed etching as well as growth, though a step's values are a lone adatom's. Other atoms first have to leave theirs.", "simulation": "Our own mean-field rate equations, with 15 sites a nm² and nothing fitted to measurements, ran from the clean face for up to 100 cycles. Residues can go on building up for thousands, so even a growth that isn't marked as still changing may later fall, or stop. By-products never return, one with a metal, Si or B but no C or H leaves no faster than its vapour pressure in that functional allows (where it isn't also a reactant, and the calculated solids and 100 Pa of O2 can make it up; RPBE's is often many powers of ten above the others', and can give false etching), and the face keeps its structure. In a cycle, residues stay on top and block the face, and a solid that their chemical potentials favour is only noted. The precursor was also run by itself, on the steps that all its cycles on this face share, and once more with its metal's carbides, nitrides, oxides and phosphides free to grow and one atomic layer of the film within reach. Any carbon of its own can also become graphite, with no barrier, in a third such run, and in no other. In those three its own O, and its N except on a nitride, are crowded as its other fragments are. No other solid has a surface of its own, so the model can miss the growth of an oxide that ends a real window. The cycles ended sooner only where they repeated exactly, or were very slow to integrate. Any others are marked as still changing if their deposit varied by over 5% plus 0.005 atoms a nm² in the last 30, unless they swing. A swing's mean can depend on the time steps. Bare foreign adatoms that are under 1e-20 a site name no solid, unless the face also holds islands of them, or bare carbon chains.", "crowding": "A fragment's binding weakens as in DFT's layers of it, or of one with the same two or more atoms other than H, and steeply beyond the densest, which a small cell can make too sharp for a large ligand. Any other, and NH3, is raised by the layer's spreading pressure times its van der Waals footprint, and if it's volatile by at most its binding. Any attraction in DFT's layers is left out, unless single atoms gather into islands. A gas with a calculated vapour pressure counts as volatile above 1e-4 Pa, a sharp switch that can itself start or stop the growth. Only this cycle's own layers lend their curves, so another cycle on this face may crowd the same fragment differently. A molecule that may lie on top of the layer takes almost no room, so one that evaporates slowly can pile up past a layer. A metal complex's saddle is raised as its reactants are, and any other by the mean of its two sides. There are no hydrogen bonds between unlike species, so NH3 and H2O are hindered too much. In 5678 of our rev-vdW-DF2 calculations of a fragment or a saddle in a layer of another, made after this rule was chosen, the mean rise was 0.52 eV, and 0.80 eV by this rule, whose mean error was 0.50 eV (77% of the rises' mean size). 40% of those layers were of O, CO, Cl or F, and 75% on pure metals. A full layer can jam, since a step's products need their whole size in it, which can give a false lack of growth. Growth can be very sensitive to those sizes: making one residue 7% smaller cut one cycle's a hundredfold, and giving fragments that differ only in H their own sizes, in place of one, moved some onsets by over 200 K, in several functionals alike. The model also assumes that H crowds only H, that bare metal atoms crowd only each other, that a co-reactant's own O, N, halogen, Si, B, Al or Zn species crowd only each other (but for O beside a halide or oxide precursor), and that all the rest crowd each other. In DFT's layers those groups do crowd each other. The assumption stands in for a real layer's defects and for reactions on top of it, so the groups' amounts can add up to more than a real face holds. One further run has a single group. Where a layer was calculated in two cells, and its lone fragment binds more strongly in the wider one than in the narrower, that gain is left out, as is any smaller repulsion."}, "checks_against_measurements": ["This model missed our pass mark against published processes (70% of each outcome right, and temperatures within 50 K, better than guessing their median and 75% in order). So did an earlier version, whose cases guided its changes. It ran at its own doses, on flat faces, and is fitted to no case, but wasn't built blind to any. Growth counted, self-limited or not, at any temperature that the paper tried, unless one foreign solid stayed favoured. The figures are rev-vdW-DF2's. Its new cases are too few for a pass. Of 6 processes that grew the metal, it grew it in 3, but all of those are just old cases with one more dose. In 6 that grew an oxide or a nitride, it grew no metal, but nothing else either. For 7 precursors, its temperatures of decomposition were a mean 219 K from the published ones (42% of the absolute temperature; +162 K with its sign), or 120 K (23%; +40 K) if their carbon can become graphite, against 85 K for guessing their median. Many of the published ones are only upper bounds, and one is disputed. On the old cases, which are no test of the changes, it grew the metal in 19 of the 24 that did (RPBE in 4, and rev-vdW-DF2 in 2 if every adsorbate crowds every other), and wrongly in 3 of the 11 that didn't. It was off by 78 K (16%; +58 K) in 18 lowest reported temperatures of growth, against 47 K for guessing, and by 267 K (50%; +255 K) in 8 of decomposition, or 126 K (24%; +37 K) with graphite, against 86 K. Temperatures outside 50 to 650 °C count as those ends, and without graphite 9 of the 15 precursors didn't decompose below 650 °C. Most of the processes that grew the metal burn the ligands of Ru, Rh or Ir, and none confirms the model's growth from a chloride, or of a silicide or an aluminide.", "The model also missed our pass mark on published processes for Co, Cu, Ni, Pt, W and four nitrides, with no silicide or aluminide among them. They were listed beforehand, but the model was then changed after runs on closely related cycles, and a few weren't calculated. In rev-vdW-DF2 it grew the metal in 13 of 15 that did (7 if every adsorbate crowds every other, and 4 in RPBE), though two of those were only a Cu precursor's own decomposition. The count stayed at 13 until more of nitrogen's steps were added, which made it 14, but that came after these results had been seen, so the gain is no test. It grew the metal in just 2 of 12 more that had been set aside as poorer tests. It grew a conducting nitride in 2 of 10 that did, and only from 450 °C. Of 28 that gave an oxide, another nitride or nothing, it wrongly grew the conductor in 11 (4 with that crowding), and nothing in 14. With O₂ or O₃ as the only co-reactant, all 12 processes of Co, Cu, Ni and W really gave oxides, but it gave the metal in 7. It was off by a mean 122 K (23% of the absolute temperature; +89 K with its sign) in 11 lowest reported temperatures of growth, most of all on the nitrides, against 79 K for guessing their median. In 11 temperatures of decomposition, many only bounds and none on Cu or Ni, it was off by 264 K (51%; +264 K), or 135 K (26%; +84 K) with graphite, against 66 K. Those figures count as 650 °C the 2 that didn't grow below that, and the 7 that didn't decompose (1 with graphite).", "Against the tabulated enthalpies of 26 whole reactions of 12 precursors (halides, carbonyls and RuO₄), for each molecule of precursor, the mean absolute error was 1.57 eV (47% of the mean size) in rev-vdW-DF2, 1.59 (47%) in r²SCAN+rVV10, 1.94 (57%) in optB88-vdW and 1.76 (52%) in RPBE. Every one was too far uphill in every method, so the methods' spread doesn't show this error. VASP repeated three of them in all but RPBE, and was a further 0.05 to 0.36 eV uphill (2% to 13% of the error). In rev-vdW-DF2, 93 differences between them of over 0.3 eV (5.1 on average) were 15% off, and 95% had the right sign. So rev-vdW-DF2 missed our pass mark (0.5 eV and 15%). For 3 that burn two precursors' ligands, the mean absolute error was 5.53 eV (8.9% of the mean size) in rev-vdW-DF2, 4.46 (7.1%) in r²SCAN+rVV10, 5.67 (9.1%) in optB88-vdW and 4.88 (7.8%) in RPBE. So rev-vdW-DF2 missed our pass mark (the same).", "Against 15 barriers of small molecules on Ru, Rh, Ir and NiAl, derived from measurements (three are those of functionals that match molecular beams, one of them RPBE), the mean absolute error was 0.41 eV (46% of the mean size) in rev-vdW-DF2, 0.50 (55%) in r²SCAN+rVV10, 0.35 (39%) in optB88-vdW and 0.16 (18%) in RPBE. On average rev-vdW-DF2 put the 7 from the gas 0.56 eV (77%) too low, the 5 splittings on the surface 0.29 eV (31%) too low and the 3 recombinations 0.28 eV (22%) too high. In rev-vdW-DF2, 29 differences between them of over 0.2 eV (0.87 on average) were 58% off, and 86% had the right sign. So rev-vdW-DF2 missed our pass mark (0.2 eV and 25%, with differences under 50% off and 85% right in sign). RPBE met it. Trends between faces are barely tested. No measured case had a halogen, a precursor or a large ligand, or was on Mo or a silicide.", "Against 9 binding energies of H, O and small molecules on Ru, Rh and Ir, derived from measurements, the mean absolute error was 0.33 eV (29% of the mean size) in rev-vdW-DF2, 0.49 (43%) in r²SCAN+rVV10, 0.33 (29%) in optB88-vdW and 0.29 (25%) in RPBE. In rev-vdW-DF2, all of them were too strong. RPBE's error is mostly that of NH₃ and two alkanes, which it binds too weakly or not at all. In rev-vdW-DF2, 7 differences between them of over 0.2 eV (0.61 on average) were 25% off, and 100% had the right sign. So rev-vdW-DF2 missed our pass mark (0.2 eV and 25%, with differences under 50% off and 85% right in sign). Trends between faces are barely tested. No measured case had a halogen, a precursor or a large ligand, or was on Mo or a compound."], "this_network": {"fragments": 100, "steps": {"with a saddle": 188, "with no saddle on their lowest proposed path": 2, "with an estimated top": 3, "left out for want of a value": 1}, "layers": 17, "left_out": ["CH3NH2* → CH3* + NH2*"]}, "how_steps_are_given": "Each functional's list is the reaction energy and the barrier (electronic, in eV), and log10 of the rate constant per second at 200, 300 and 400 °C. All are for the bare face, and count from reactants that lie apart, so crowding changes them. A rate is the constant times each reactant's coverage, and a landing's is for one site at its dose's pressure. The bonds and the prefactor are rev-vdW-DF2's, and the prefactor goes with the electronic barrier at 300 °C. The lists of fastest steps rank only scissions, chosen transfers and desorption, and not additions or most other reverse steps, which may be faster.", "cycle": {"simulation": "rev-vdW-DF2's at 375 °C", "outcome": "self-limited growth", "its last cycle's balance for each Co atom, to two figures, without traces but with side reactions, which an endless supply of gas can make huge": "Co(iPr-amd)2(g) + 12 O2(g) → Co(s) + 0.12 CH3CN(g) + 11 CO2(g) + 3.8 HCN(g) + 0.91 CO(g) + 14 H2(g) + 0.38 H2O(g)", "route": "One closed route along that cycle's net flows, for one unit of Co. Others run beside it, so its net reaction needn't be the balance.", "net": {"reaction": "Co(iPr-amd)2(g) + 12 O2(g) → Co(s) + 12 CO2(g) + 4 HCN(g) + 15 H2(g)", "electronic energy, and free energy at 200, 300 and 400 °C with each gas at 1 bar, in eV": {"rev-vdW-DF2": [-36.83, -50.88, -53.18, -55.52], "r²SCAN+rVV10": [-33.95, -48.0, -50.31, -52.65], "optB88-vdW": [-37.28, -51.33, -53.63, -55.97], "RPBE": [-38.07, -52.12, -54.42, -56.76]}, "agreement": "The functionals agree on the sign at 300 °C, where they differ by up to 4.11 eV, or 8% of its mean size.", "by_other_methods": {"about": "Enthalpy at 298 K, partly from measurement. The gases and the solid's free atoms are in each method, in Gaussians, with rev-vdW-DF2's vibrations. The atoms condense by their elements' measured enthalpies of sublimation (CRC Handbook, 2000), and a compound forms from its elements in rev-vdW-DF2. It has no spin–orbit coupling, whose lowering of a heavy atom would put deposition further downhill. No rate or simulation uses it. Against the tabulated enthalpies of 12 reductions of gaseous halides and oxides by H₂, the mean absolute error was 0.46 eV (20% of the mean size) in ωB97M-V, 0.55 (23%) in ωB97M(2) and 0.35 (15%) in CCSD(T). So ωB97M-V missed our pass mark (0.5 eV and 15%). On the 26 reactions by which the slabs' methods were checked, the mean absolute error was 0.72 eV (21% of the mean size) in ωB97M-V, 0.85 (25%) in ωB97M(2) and 0.32 (9.4%) in CCSD(T). On the 3 that burn ligands, the mean absolute error was 1.68 eV (2.7% of the mean size) in ωB97M-V, 1.68 (2.7%) in ωB97M(2) and 0.32 (2.1%) in CCSD(T) (on the 1 that gave a value). No scored case had Rh or Ir. The double hybrid ωB97M(2) can break down on Ni and Co complexes: it gives 4.0 eV for Ni(CO)4 → Ni + 4 CO, over twice CCSD(T)'s 1.9. No scored case had Co.", "enthalpy_at_25_°C_eV": {"ωB97M-V": -40.25, "ωB97M(2)": -40.84}}}, "doses": [{"dose": "Co(iPr-amd)2", "sum": "Co(iPr-amd)2(g) → Co(s) + 4 HCN(g) + 15 H2(g) + 12 C*", "steps": [{"step": "Co(iPr-amd)2(g) → Co(iPr-amd)2*", "rev-vdW-DF2": [-3.02, 0.0, 3.6, 3.6, 3.6], "r²SCAN+rVV10": [-3.11, 0.0, 3.6, 3.6, 3.6], "optB88-vdW": [-3.23, 0.0, 3.6, 3.6, 3.6], "RPBE": [1.28, 1.28, -18.5, -16.0, -14.3]}, {"step": "Co(iPr-amd)2* → Co(iPr-amd)* + iPr-amd*", "note": "Its top is the highest of several saddles.", "rev-vdW-DF2": [-0.56, 0.71, 5.1, 6.4, 7.3], "r²SCAN+rVV10": [-0.61, 0.5, 7.5, 8.3, 8.9], "optB88-vdW": [-0.42, 0.79, 4.3, 5.7, 6.7], "RPBE": [-0.76, 1.03, 1.7, 3.6, 4.9], "bonds_at_the_saddle": "Co–N 2.87 Å", "log10_prefactor": 12.7}, {"step": "Co(iPr-amd)* → Co* + iPr-amd*", "rev-vdW-DF2": [0.1, 0.55, 6.9, 7.9, 8.6], "r²SCAN+rVV10": [0.1, 0.55, 6.8, 7.8, 8.5], "optB88-vdW": [0.12, 0.57, 6.7, 7.7, 8.4], "RPBE": [0.16, 0.85, 3.7, 5.3, 6.4], "bonds_at_the_saddle": "Co–N 2.61 Å", "log10_prefactor": 12.7}, {"step": "iPr-amd* → CH3CH(CH2)NC(CH3)NCH(CH3)CH3* + H*", "times": "2", "rev-vdW-DF2": [-0.18, 0.77, 5.5, 6.6, 7.4], "r²SCAN+rVV10": [-0.29, 0.87, 4.4, 5.7, 6.7], "optB88-vdW": [0.01, 0.94, 3.7, 5.1, 6.2], "RPBE": [0.35, 1.31, -0.3, 1.9, 3.4], "bonds_at_the_saddle": "C–H 1.58 Å", "log10_prefactor": 13.4}, {"step": "CH3CH(CH2)NC(CH3)NCH(CH3)CH3* → CH3CH(CH)NC(CH3)NCH(CH3)CH3* + H*", "times": "2", "rev-vdW-DF2": [-0.08, 0.54, 8.9, 9.7, 10.3], "r²SCAN+rVV10": [0.06, 0.83, 5.8, 7.2, 8.1], "optB88-vdW": [-0.08, 0.58, 8.4, 9.3, 10.0], "RPBE": [-0.18, 0.65, 7.7, 8.7, 9.5], "bonds_at_the_saddle": "C–H 1.70 Å", "log10_prefactor": 14.5}, {"step": "CH3CH(CH)NC(CH3)NCH(CH3)CH3* → CH3CH(CH)NC(CH3)NCH(CH2)CH3* + H*", "times": "2", "rev-vdW-DF2": [-0.06, 0.74, 6.5, 7.6, 8.4], "r²SCAN+rVV10": [-0.07, 0.92, 4.6, 6.0, 7.0], "optB88-vdW": [0.13, 0.82, 5.6, 6.9, 7.8], "RPBE": [0.39, 0.95, 4.2, 5.7, 6.8], "bonds_at_the_saddle": "C–H 1.57 Å", "log10_prefactor": 14.1}, {"step": "CH3CH(CH)NC(CH3)NCH(CH2)CH3* → CH3CH(CH)NC(CH3)NCH(CH)CH3* + H*", "times": "2", "rev-vdW-DF2": [-0.2, 0.56, 8.6, 9.4, 10.0], "r²SCAN+rVV10": [-0.4, 0.76, 6.4, 7.6, 8.5], "optB88-vdW": [-0.17, 0.52, 8.9, 9.7, 10.3], "RPBE": [-0.14, 0.48, 9.4, 10.1, 10.6], "bonds_at_the_saddle": "C–H 1.68 Å", "log10_prefactor": 14.3}, {"step": "CH3CH(CH)NC(CH3)NCH(CH)CH3* → CH3CH(C)NC(CH3)NCH(CH)CH3* + H*", "times": "2", "rev-vdW-DF2": [-0.09, 0.48, 9.0, 9.8, 10.3], "r²SCAN+rVV10": [0.47, 0.93, 4.2, 5.8, 6.9], "optB88-vdW": [-0.09, 0.5, 8.8, 9.6, 10.2], "RPBE": [-0.13, 0.51, 8.7, 9.5, 10.1], "bonds_at_the_saddle": "C–H 1.59 Å", "log10_prefactor": 14.0}, {"step": "CH3CH(C)NC(CH3)NCH(CH)CH3* → CH3CH(CH)NC(CH3)N* + CH3CHC*", "times": "2", "rev-vdW-DF2": [-0.54, 0.58, 7.8, 8.8, 9.5], "r²SCAN+rVV10": [-0.9, 0.26, 11.3, 11.6, 11.9], "optB88-vdW": [-0.5, 0.62, 7.4, 8.4, 9.2], "RPBE": [-0.53, 0.82, 5.2, 6.7, 7.7], "bonds_at_the_saddle": "C–N 2.01 Å", "log10_prefactor": 13.9}, {"step": "CH3CH(CH)NC(CH3)N* → CH3CH(C)NC(CH3)N* + H*", "times": "2", "rev-vdW-DF2": [-0.21, 0.53, 8.7, 9.5, 10.1], "r²SCAN+rVV10": [0.38, 0.8, 5.9, 7.2, 8.1], "optB88-vdW": [-0.24, 0.57, 8.3, 9.2, 9.8], "RPBE": [-0.41, 0.62, 7.7, 8.7, 9.4], "bonds_at_the_saddle": "C–H 1.69 Å", "log10_prefactor": 14.2}, {"step": "CH3CH(C)NC(CH3)N* → CH3C(N)N* + CH3CHC*", "times": "2", "rev-vdW-DF2": [-0.18, 0.75, 6.0, 7.3, 8.2], "r²SCAN+rVV10": [-0.38, 0.47, 8.9, 9.7, 10.2], "optB88-vdW": [-0.1, 0.81, 5.3, 6.7, 7.7], "RPBE": [0.06, 1.08, 2.4, 4.3, 5.7], "bonds_at_the_saddle": "C–N 2.04 Å", "log10_prefactor": 13.8}, {"step": "CH3C(N)N* → CH3CN* + N*", "times": "2", "rev-vdW-DF2": [-0.34, 0.81, 5.2, 6.7, 7.7], "r²SCAN+rVV10": [-0.01, 1.06, 2.5, 4.4, 5.8], "optB88-vdW": [-0.33, 0.78, 5.4, 6.8, 7.8], "RPBE": [-0.22, 0.84, 4.9, 6.4, 7.5], "bonds_at_the_saddle": "C–N 1.96 Å", "log10_prefactor": 13.7}, {"step": "CH3CHC* → CH2CHC* + H*", "times": "4", "rev-vdW-DF2": [-0.06, 0.84, 5.1, 6.4, 7.4], "r²SCAN+rVV10": [-0.16, 0.99, 3.6, 5.1, 6.3], "optB88-vdW": [0.1, 0.95, 4.1, 5.5, 6.6], "RPBE": [0.33, 1.13, 2.0, 3.9, 5.2], "bonds_at_the_saddle": "C–H 1.57 Å", "log10_prefactor": 13.9}, {"step": "CH2CHC* → CHCHC* + H*", "times": "4", "rev-vdW-DF2": [-0.05, 0.45, 9.6, 10.2, 10.7], "r²SCAN+rVV10": [0.1, 0.67, 7.3, 8.3, 9.1], "optB88-vdW": [-0.01, 0.5, 9.0, 9.8, 10.3], "RPBE": [0.05, 0.56, 8.4, 9.3, 9.9], "bonds_at_the_saddle": "C–H 1.66 Å", "log10_prefactor": 14.2}, {"step": "CH3CN* → CH2CN* + H*", "times": "2", "rev-vdW-DF2": [0.39, 0.87, 5.1, 6.4, 7.4], "r²SCAN+rVV10": [0.44, 1.07, 2.9, 4.7, 5.9], "optB88-vdW": [0.45, 0.96, 4.0, 5.6, 6.7], "RPBE": [0.56, 1.07, 2.9, 4.6, 5.9], "bonds_at_the_saddle": "C–H 1.60 Å", "log10_prefactor": 14.0}, {"step": "CH2CN* → CHCN* + H*", "times": "2", "rev-vdW-DF2": [0.15, 0.84, 5.3, 6.6, 7.6], "r²SCAN+rVV10": [0.02, 0.94, 4.2, 5.8, 6.8], "optB88-vdW": [0.22, 0.9, 4.6, 6.1, 7.1], "RPBE": [0.3, 0.96, 4.0, 5.6, 6.7], "bonds_at_the_saddle": "C–H 1.59 Å", "log10_prefactor": 14.0}, {"step": "CHCHC* → CHC* + CH*", "times": "4", "rev-vdW-DF2": [-0.07, 0.83, 4.9, 6.4, 7.4], "r²SCAN+rVV10": [-0.01, 0.93, 3.8, 5.5, 6.6], "optB88-vdW": [-0.05, 0.88, 4.4, 5.9, 7.1], "RPBE": [-0.01, 0.91, 4.1, 5.7, 6.8], "bonds_at_the_saddle": "C–C 2.00 Å", "log10_prefactor": 13.7}, {"step": "CHCN* → CN* + CH*", "times": "2", "rev-vdW-DF2": [-0.37, 0.61, 6.1, 7.2, 8.0], "r²SCAN+rVV10": [-0.04, 0.8, 4.1, 5.6, 6.6], "optB88-vdW": [-0.41, 0.58, 6.4, 7.5, 8.2], "RPBE": [-0.31, 0.67, 5.5, 6.7, 7.6], "bonds_at_the_saddle": "C–C 2.24 Å", "log10_prefactor": 12.6}, {"step": "CHC* → CH* + C*", "times": "4", "rev-vdW-DF2": [0.49, 1.36, -1.0, 1.4, 3.2], "r²SCAN+rVV10": [1.23, 1.84, -6.2, -2.9, -0.5], "optB88-vdW": [0.47, 1.36, -1.1, 1.3, 3.1], "RPBE": [0.66, 1.48, -2.4, 0.3, 2.2], "bonds_at_the_saddle": "C–C 1.91 Å", "log10_prefactor": 13.3}, {"step": "CH* → C* + H*", "times": "8", "rev-vdW-DF2": [0.28, 1.03, 3.3, 5.1, 6.3], "r²SCAN+rVV10": [0.4, 1.22, 1.3, 3.4, 4.9], "optB88-vdW": [0.33, 1.09, 2.7, 4.5, 5.9], "RPBE": [0.44, 1.2, 1.6, 3.6, 5.1], "bonds_at_the_saddle": "C–H 1.66 Å", "log10_prefactor": 14.2}, {"step": "CN* + H* → HCN*", "times": "2", "rev-vdW-DF2": [-0.03, 0.89, 4.2, 5.9, 7.0], "r²SCAN+rVV10": [0.04, 1.07, 2.4, 4.3, 5.7], "optB88-vdW": [-0.03, 0.91, 4.0, 5.7, 6.9], "RPBE": [-0.04, 0.91, 4.0, 5.7, 6.9], "bonds_at_the_saddle": "C–H 1.60 Å", "log10_prefactor": 13.7}, {"step": "CH* + N* → HCN*", "times": "2", "rev-vdW-DF2": [0.03, 1.24, -0.1, 2.2, 3.9], "r²SCAN+rVV10": [-0.79, 0.91, 3.4, 5.1, 6.3], "optB88-vdW": [0.06, 1.26, -0.3, 2.0, 3.7], "RPBE": [-0.16, 1.16, 0.8, 3.0, 4.5], "bonds_at_the_saddle": "C–N 1.89 Å", "log10_prefactor": 13.1}, {"step": "HCN* → HCN(g)", "times": "4", "rev-vdW-DF2": [1.91, 1.91, -3.1, 0.4, 2.8], "r²SCAN+rVV10": [2.08, 2.08, -4.9, -1.1, 1.5], "optB88-vdW": [1.76, 1.76, -1.4, 1.7, 3.9], "RPBE": [1.01, 1.01, 6.5, 8.3, 9.5], "log10_prefactor": 17.2}, {"step": "2 H* → H2*, with no saddle by assumption", "times": "15", "note": "Many starts of H2* fell apart as they relaxed on the learned potential PET-MAD, so the simulation lets it split and rejoin with no saddle, beside any path that has one. DFT didn't test that.", "reaction_energy_eV": {"rev-vdW-DF2": 0.81, "r²SCAN+rVV10": 0.94, "optB88-vdW": 0.78, "RPBE": 0.78}}, {"step": "H2* → H2(g)", "times": "15", "rev-vdW-DF2": [0.29, 0.29, 11.6, 12.0, 12.3], "r²SCAN+rVV10": [0.34, 0.34, 11.0, 11.6, 11.9], "optB88-vdW": [0.22, 0.22, 12.4, 12.7, 12.9], "RPBE": [0.02, 0.02, 13.0, 13.1, 13.1], "log10_prefactor": 14.6}, {"step": "Co* → Co(s)", "reaction_energy_eV": {"rev-vdW-DF2": -1.03, "r²SCAN+rVV10": -0.95, "optB88-vdW": -0.98, "RPBE": -0.94}}]}, {"dose": "O2", "sum": "12 O2(g) + 12 C* → 12 CO2(g)", "steps": [{"step": "O2(g) → O2*", "times": "12", "rev-vdW-DF2": [-0.83, 0.0, 5.2, 5.1, 5.1], "r²SCAN+rVV10": [-0.85, 0.0, 5.2, 5.1, 5.1], "optB88-vdW": [-0.87, 0.0, 5.2, 5.1, 5.1], "RPBE": [-0.15, 0.0, 3.5, 3.3, 3.3]}, {"step": "O2* → 2 O*, with no saddle by assumption", "times": "12", "note": "Many starts of O2* fell apart as they relaxed on the learned potential PET-MAD, so the simulation lets it split and rejoin with no saddle, beside any path that has one. DFT didn't test that.", "reaction_energy_eV": {"rev-vdW-DF2": -4.69, "r²SCAN+rVV10": -4.82, "optB88-vdW": -4.71, "RPBE": -4.36}}, {"step": "C* + O* → CO*", "times": "12", "rev-vdW-DF2": [-0.54, 1.74, -5.0, -1.8, 0.5], "r²SCAN+rVV10": [-0.79, 1.6, -3.5, -0.6, 1.5], "optB88-vdW": [-0.55, 1.76, -5.2, -1.9, 0.4], "RPBE": [-0.97, 1.66, -4.1, -1.0, 1.1], "bonds_at_the_saddle": "C–O 1.80 Å", "log10_prefactor": 13.5}, {"step": "CO* + O* → CO2*", "times": "12", "rev-vdW-DF2": [1.2, 1.43, -2.2, 0.5, 2.4], "r²SCAN+rVV10": [1.07, 1.16, 0.7, 2.8, 4.4], "optB88-vdW": [1.15, 1.41, -2.0, 0.6, 2.5], "RPBE": [0.49, 1.3, -0.8, 1.6, 3.3], "bonds_at_the_saddle": "O–C 1.59 Å", "log10_prefactor": 13.0}, {"step": "CO2* → CO2(g)", "times": "12", "rev-vdW-DF2": [0.16, 0.16, 12.5, 12.6, 12.7], "r²SCAN+rVV10": [0.23, 0.23, 11.7, 12.0, 12.1], "optB88-vdW": [0.21, 0.21, 11.9, 12.1, 12.3], "RPBE": [-0.07, 0.0, 13.0, 13.1, 13.1], "log10_prefactor": 14.0}]}]}, "competing_reactions": {"fastest_steps_of_each_reactant_and_ligand": {"Co(iPr-amd)2*": [{"step": "Co(iPr-amd)2* → Co(iPr-amd)* + iPr-amd*", "values": "as above"}, {"step": "Co(iPr-amd)2* + H* → Co(iPr-amd)* + HiPr-amd*", "note": "Its top is the highest of several saddles.", "rev-vdW-DF2": [-0.19, 0.98, 4.2, 6.0, 7.2], "r²SCAN+rVV10": [0.05, 1.07, 3.2, 5.2, 6.5], "optB88-vdW": [-0.04, 0.98, 4.2, 6.0, 7.2], "RPBE": [-0.2, 0.74, 6.7, 8.0, 9.0], "bonds_at_the_saddle": "Co–N 3.71 Å, N–H 1.45 Å", "log10_prefactor": 14.6}, {"step": "Co(iPr-amd)2* + O* → Co(CH3CH(CH2)NC(CH3)NCH(CH3)CH3)(iPr-amd)* + OH*", "rev-vdW-DF2": [-0.62, 1.09, 2.6, 4.4, 5.6], "r²SCAN+rVV10": [-0.81, 0.92, 4.4, 5.9, 6.9], "optB88-vdW": [-0.47, 1.19, 1.6, 3.5, 4.9], "RPBE": [-0.13, 1.31, 0.3, 2.4, 4.0], "bonds_at_the_saddle": "C–H 1.42 Å, H–O 1.23 Å", "log10_prefactor": 14.0}, {"step": "Co(iPr-amd)2* → Co(iPr-amd)2(g)", "rev-vdW-DF2": [3.02, 3.02, -10.8, -5.1, -1.2], "r²SCAN+rVV10": [3.11, 3.11, -11.7, -5.9, -1.8], "optB88-vdW": [3.23, 3.23, -12.9, -6.9, -2.7], "RPBE": [-1.28, 0.0, 13.0, 13.1, 13.1], "log10_prefactor": 21.4}], "O2*": [{"step": "O2* → 2 O*", "note": "Its lowest proposed path had no saddle. Any further barrier is the height of a pose on that path over the lowest one.", "rev-vdW-DF2": [-4.69, 0.0, 13.0, 13.1, 13.1], "r²SCAN+rVV10": [-4.82, 0.0, 13.0, 13.1, 13.1], "optB88-vdW": [-4.71, 0.0, 13.0, 13.1, 13.1], "RPBE": [-4.36, 0.0, 13.0, 13.1, 13.1], "log10_prefactor": 13.1}, {"step": "O2* → O2(g)", "rev-vdW-DF2": [0.83, 0.83, 7.4, 8.8, 9.8], "r²SCAN+rVV10": [0.85, 0.85, 7.2, 8.7, 9.7], "optB88-vdW": [0.87, 0.87, 7.0, 8.5, 9.5], "RPBE": [0.15, 0.15, 13.0, 13.1, 13.1], "log10_prefactor": 16.1}], "iPr-amd*": [{"step": "iPr-amd* → CH3CH(CH2)NC(CH3)NCH(CH3)CH3* + H*", "values": "as above"}, {"step": "iPr-amd* + O* → CH3CH(CH2)NC(CH3)NCH(CH3)CH3* + OH*", "rev-vdW-DF2": [0.13, 1.46, -1.5, 0.9, 2.5], "r²SCAN+rVV10": [-0.17, 1.28, 0.4, 2.4, 3.9], "optB88-vdW": [0.3, 1.61, -3.1, -0.5, 1.4], "RPBE": [0.6, 1.95, -6.7, -3.4, -1.1], "bonds_at_the_saddle": "C–H 1.51 Å, H–O 1.19 Å", "log10_prefactor": 13.7}]}, "the_precursor_alone": {"about": "One dose and purge of the precursor on the clean face at 400 °C, in rev-vdW-DF2's simulation.", "gases_given_off_less_taken_up_per_nm2": {"H2(g)": 14, "HCN(g)": 3.7, "Co(iPr-amd)2(g)": -0.97, "CH3CN(g)": 0.11, "HiPr-amd(g)": 0.014}, "left_on_each_nm2": {"C*": 11, "C2*": 0.18, "CN*": 0.071}, "one_of_its_routes": "Co(iPr-amd)2(g) → Co(s) + 4 HCN(g) + 15 H2(g) + 12 C*", "steps": [{"step": "Co(iPr-amd)2(g) → Co(iPr-amd)2*", "values": "as above"}, {"step": "Co(iPr-amd)2* → Co(iPr-amd)* + iPr-amd*", "values": "as above"}, {"step": "Co(iPr-amd)* → Co* + iPr-amd*", "values": "as above"}, {"step": "iPr-amd* → CH3CH(CH2)NC(CH3)NCH(CH3)CH3* + H*", "times": "2", "values": "as above"}, {"step": "CH3CH(CH2)NC(CH3)NCH(CH3)CH3* → CH3CH(CH)NC(CH3)NCH(CH3)CH3* + H*", "times": "2", "values": "as above"}, {"step": "CH3CH(CH)NC(CH3)NCH(CH3)CH3* → CH3CH(CH)NC(CH3)NCH(CH2)CH3* + H*", "times": "2", "values": "as above"}, {"step": "CH3CH(CH)NC(CH3)NCH(CH2)CH3* → CH3CH(CH)NC(CH3)NCH(CH)CH3* + H*", "times": "2", "values": "as above"}, {"step": "CH3CH(CH)NC(CH3)NCH(CH)CH3* → CH3CH(C)NC(CH3)NCH(CH)CH3* + H*", "times": "2", "values": "as above"}, {"step": "CH3CH(C)NC(CH3)NCH(CH)CH3* → CH3CH(CH)NC(CH3)N* + CH3CHC*", "times": "2", "values": "as above"}, {"step": "CH3CH(CH)NC(CH3)N* → CH3CH(C)NC(CH3)N* + H*", "times": "2", "values": "as above"}, {"step": "CH3CH(C)NC(CH3)N* → CH3C(N)N* + CH3CHC*", "times": "2", "values": "as above"}, {"step": "CH3C(N)N* → CH3CN* + N*", "times": "2", "values": "as above"}, {"step": "CH3CHC* → CH2CHC* + H*", "times": "4", "values": "as above"}, {"step": "CH2CHC* → CHCHC* + H*", "times": "4", "values": "as above"}, {"step": "CH3CN* → CH2CN* + H*", "times": "2", "values": "as above"}, {"step": "CH2CN* → CHCN* + H*", "times": "2", "values": "as above"}, {"step": "CHCHC* → CHC* + CH*", "times": "4", "values": "as above"}, {"step": "CHCN* → CN* + CH*", "times": "2", "values": "as above"}, {"step": "CHC* → CH* + C*", "times": "4", "values": "as above"}, {"step": "CH* → C* + H*", "times": "8", "values": "as above"}, {"step": "CN* + H* → HCN*", "times": "2", "values": "as above"}, {"step": "CH* + N* → HCN*", "times": "2", "values": "as above"}, {"step": "HCN* → HCN(g)", "times": "4", "values": "as above"}, {"step": "2 H* → H2*, with no saddle by assumption", "times": "15", "values": "as above"}, {"step": "H2* → H2(g)", "times": "15", "values": "as above"}, {"step": "Co* → Co(s)", "values": "as above"}]}, "by_thermodynamics": {"about": "Each reactant's most favourable overall reaction by itself or with the film, whatever its rate, among the calculated solids and this network's gases, by rev-vdW-DF2's free energy at 300 °C.", "Co(iPr-amd)2": {"reaction": "Co(iPr-amd)2(g) → Co(s) + 15/2 C(s) + 2 N2(g) + 17/2 CH4(g)", "electronic energy, and free energy at 200, 300 and 400 °C with each gas at 1 bar, in eV": {"rev-vdW-DF2": [-4.5, -11.55, -12.83, -14.09], "r²SCAN+rVV10": [-3.9, -10.94, -12.23, -13.49], "optB88-vdW": [-4.57, -11.61, -12.9, -14.16], "RPBE": [-5.61, -12.66, -13.94, -15.2]}, "agreement": "The functionals agree on the sign at 300 °C, where they differ by up to 1.71 eV, or 13% of its mean size."}, "O2": {"reaction": "3/2 Co(s) + O2(g) → 1/2 Co3O4(s)", "electronic energy, and free energy at 200, 300 and 400 °C with each gas at 1 bar, in eV": {"rev-vdW-DF2": [-4.09, -3.09, -2.89, -2.7], "r²SCAN+rVV10": [-5.02, -4.02, -3.82, -3.63], "optB88-vdW": [-4.46, -3.46, -3.26, -3.07], "RPBE": [-3.03, -2.03, -1.83, -1.63]}, "agreement": "The functionals agree on the sign at 300 °C, where they differ by up to 1.99 eV, or 67% of its mean size."}}, "decomposition_in_the_gas": {"method": "Single points in Gaussian bases in our DFT code, on PBE0-D3(BJ) structures, for the single steps that a search with the learned potential OrbMol-v2 found likeliest. Saddles have transition-state theory's rates, and bonds that break without one a ceiling, from rejoining at every collision. The rates are for 10 Pa of the vapour in 100 Pa of N2, and are forward ones alone, so less is lost where the products rejoin. Surfaces, chains and routes of several steps aren't counted, and can be far faster. Against 5 measured rates of silanes' and aluminium alkyls' eliminations at high pressure, the rates were off by a mean factor of 18.1 in ωB97M-V, 19.8 in PBE0-D3(BJ) and 86.0 in r²SCAN-D4. As free-energy barriers, in ωB97M-V, 8 differences between them of over 0.2 eV (0.68 on average) were 29% off, and 100% had the right sign. So ωB97M-V missed our pass mark (tenfold, with differences under 50% off and 85% right in sign). No transition metal's rate was checked, nor the slowing at low pressure. These rates aren't in the simulation.", "Co(iPr-amd)2": {"fastest_at_400_°C": "Co(iPr-amd)2 → CoH(iPr-amd) + CH3CH(CH3)NC(CH3)NC(CH3)CH3", "log10 of the calculated channels' forward rate per second at 200, 300 and 400 °C": {"ωB97M-V": [-5.5, -2.3, 0.0], "PBE0-D3(BJ)": [-6.2, -1.9, 0.3], "r²SCAN-D4": [-5.7, -0.9, 1.3], "ωB97M(2)": [-6.5, -2.5, -0.1]}}, "O2": {"fastest_at_400_°C": "O2 → 2 O", "log10 of a ceiling on the calculated channels' forward rate per second at 200, 300 and 400 °C": {"ωB97M-V": [-48.3, -38.7, -32.0], "PBE0-D3(BJ)": [-49.1, -39.4, -32.5], "r²SCAN-D4": [-51.4, -41.2, -34.1], "ωB97M(2)": [-47.9, -38.4, -31.7], "CCSD(T)": [-45.8, -36.6, -30.2]}}}}, "simulated_growth": {"about": "Simulated every 25 °C. Growth is the metal's atoms a nm² in the last cycle, and counts from 0.15. It's unlimited, as in chemical vapour deposition, if it's over 30 or if a dose of the precursor by itself still deposits over a quarter as much after 200 to 1,900 s of it, on the shared steps, which lack any traps or routes that this cycle's add. That deposit may then still be changing, by tenfold or more. What one reactant deposits otherwise is named at about that share, and etching is a net loss of the metal. Such rates assume an endless supply of gas. Self-limited growth needn't be saturated, since the cycle may clear the residues that stop a reactant by itself. A window is where growth is self-limited, the metal's share of the deposit is within 9 at.% of the film's, the precursor doesn't go on depositing with its residues, and no foreign solid is named. One is named only if it's favoured at the end of every dose (in unlimited growth, of the precursor's), among the elements and the incomplete set of compounds, nearly all binary, that were calculated. The face also has to hold over one atom a nm² of each of its foreign elements, even if only in whole ligands, so a solid may be favoured within a window too. Of several, the one that gains most for each of its atoms is named, though another may be more stable. Wherever growth passed those tests as self-limited, up to five cycles were also run with the precursor's dose 100 times as long, and likewise with that of any co-reactant with Al or Zn. The precursor's part of a deposit is its metal, and that co-reactant's is all the rest. Unless that part was then under 4.5 atoms a nm², or under 7.5 times the usual growth, whole runs followed with the dose 10 and 100 times as long, and one that swings gives its mean. A rise from one length to the next is steep if each usual dose's length adds over 0.15 atoms a nm², and over a quarter of the usual growth. Growth doesn't count as self-limited where that part passes 45 atoms a nm² (80 for the precursor on a metal, with a co-reactant of Si or B, or with one of Al or Zn where the precursor alone deposits under 0.15) with or after a steep rise, even if it then levels off. Where the hundredfold dose gave under 45, but over 13.5 and over 22.5 times the usual growth, a dose 1,000 times as long was run too, which counts only if its own rise is steep. All those runs start from the clean face, which a longer dose can poison sooner, so a rise can be missed. The amounts are given up to 400 °C, and not for the further runs. All four functionals put every checked deposition from a halide, a carbonyl or RuO4 too far uphill, by about half of its enthalpy's mean size, so a lack of growth, or etching, may be false even where they agree.", "doubt": "With O2 or O3 alone, all 12 checked published processes of Co, Cu, Ni and W gave oxides, which can't grow in these cycles, so the growth of metallic Co is probably false. With no Hubbard U, rev-vdW-DF2 forms CoO from its elements with a static energy of -1.58 eV, 32% less in size than r²SCAN+rVV10's -2.33, so it may miss an oxide. As the precursor lands, a ligand already lets go of much of its hold on the metal, so its binding includes that, and its first barriers aren't those of the whole molecule. Whether a search finds such a form is partly chance, and can make similar precursors' binding differ by over 2 eV. The precursor's carbon has no sink in the model's main runs, so any that stays shuts the face, and limits the growth by assumption. A lack of deposition by the precursor alone, or a window's upper end, is therefore no sign that it's stable. In the other limit, if its carbon can also become graphite with no barrier, which may be too easy, the precursor alone first goes on depositing at 375 °C in rev-vdW-DF2. Only bare C atoms and chains become graphite, so any other fragments can jam the face, and delay that by over 100 K. CoO leaves as fast as its vapour pressure in the model allows at 650 °C in RPBE. That rate is an upper bound, and the pressure can be several powers of ten off, so any etching, onset or end of growth there is unsure. Each functional takes free Co(iPr-amd)2 at its own lowest spin, with 1 unpaired electron in rev-vdW-DF2, but 3 in r²SCAN+rVV10 and 3 in RPBE. On the face they all began from rev-vdW-DF2's spin, so one that favours another may bind it too weakly, by up to several tenths of an eV. Near or below the simulated amounts of C*, DFT's layers rebuild the face or react, so their saturation is unsure, and a real face may go on reacting. Whether rev-vdW-DF2 has a window rests on which adsorbates are assumed to crowd each other.", "rev-vdW-DF2": {"outcomes": {"50 to 325 °C": "no growth of Co, with solid Co3O4 favoured", "350 to 650 °C": "self-limited growth"}, "°C": [100, 150, 200, 250, 300, 350, 400], "Co in a cycle": [0, 0, 0, 0, 0, 1.0, 1.4], "Co from the precursor alone, with no sink for its carbon": [0, 0, 0, 0, 0, 0, 0], "Co from the precursor alone, if its residues can form solids, and its carbon graphite, with no barrier": [0.0096, 0, 0, 0, 0.016, 0.1, 0.6], "C left in broken ligands by its first dose": [10, 9.6, 8.4, 8.7, 10, 12], "at_325_°C_where_the_cycles_give_no_growth": {"left_on_each_nm2": {"NO*": 3.5, "CoO(iPr-amd)*": 1.0}, "most_limiting_step": "The face is still slowly filling with C, of which the doses remove less than they bring."}}, "r²SCAN+rVV10": {"outcomes": {"50 to 275 °C": "no growth of Co, with solid Co3O4 favoured", "300 °C": "self-limited growth, with solid Co3O4 favoured", "325 to 650 °C": "self-limited growth"}, "°C": [100, 150, 200, 250, 300, 350, 400], "Co in a cycle": [0, 0, 0, 0, 1.1, 1.1, 1.1], "Co from the precursor alone, with no sink for its carbon": [0, 0, 0, 0, 0, 0, 0], "Co from the precursor alone, if its residues can form solids, and its carbon graphite, with no barrier": [0, 0.03, 0.31, 2.1, 6.9, 28, 120], "C left in broken ligands by its first dose": [10, 8.7, 6.2, 7.0, 8.8, 9.4, 9.5], "at_275_°C_where_the_cycles_give_no_growth": {"left_on_each_nm2": {"O*": 19, "CN*": 2.4, "CoO(iPr-amd)*": 0.96}}}, "optB88-vdW": {"outcomes": {"50 to 325 °C": "no growth of Co, with solid Co3O4 favoured", "350 to 650 °C": "self-limited growth"}, "°C": [100, 150, 200, 250, 300, 350, 400], "Co in a cycle": [0, 0, 0, 0, 0, 1.3, 1.6], "Co from the precursor alone, with no sink for its carbon": [0, 0, 0, 0, 0, 0, 0], "Co from the precursor alone, if its residues can form solids, and its carbon graphite, with no barrier": [0.018, 0.026, 0.0083, 0, 0.018, 0.12, 0.72], "C left in broken ligands by its first dose": [10, 9.6, 9.4, 9.1, 8.8, 10, 12], "at_325_°C_where_the_cycles_give_no_growth": {"left_on_each_nm2": {"NO*": 2.3, "CoO(iPr-amd)*": 1.2}, "most_limiting_step": "The face is still slowly filling with C, of which the doses remove less than they bring."}}, "RPBE": {"outcomes": {"50 to 525 °C": "no growth of Co, with solid Co3O4 favoured", "550 to 650 °C": "no growth of Co"}, "°C": [100, 150, 200, 250, 300, 350, 400], "Co in a cycle": [0, 0, 0, 0, 0, 0, 0], "Co from the precursor alone, with no sink for its carbon": [0, 0, 0, 0, 0, 0, 0], "Co from the precursor alone, if its residues can form solids, and its carbon graphite, with no barrier": [0, 0, 0, 0, 0, 0, 0], "C left in broken ligands by its first dose": [0, 0, 0, 0, 0, 0, 0], "at_400_°C_where_the_cycles_give_no_growth": {"left_on_each_nm2": {"O*": 9.9}}}, "rev-vdW-DF2, if every adsorbate crowds every other": {"50 °C": "no growth of Co, with solid C favoured", "75 to 650 °C": "no growth of Co, with solid Co3O4 favoured"}}, "one_simulated_cycle": {"about": "Cycle 9 of rev-vdW-DF2's simulation at 375 °C, on each nm². Only the largest amounts are given.", "doses": [{"dose": "Co(iPr-amd)2", "gases_given_off_less_taken_up": {"H2(g)": 19, "HCN(g)": 5.0, "CO2(g)": 4.3, "Co(iPr-amd)2(g)": -1.3, "CO(g)": 1.2, "H2O(g)": 0.48, "CH3CN(g)": 0.15}, "left_after_its_purge": {"C*": 8.9, "O*": 3.9, "CN*": 0.36, "C2*": 0.34, "N*": 0.18}}, {"dose": "O2", "gases_given_off_less_taken_up": {"O2(g)": -15, "CO2(g)": 9.8}, "left_after_its_purge": {"O*": 14, "NO*": 0.29, "CN*": 0.14, "N*": 0.11}}]}, "simulated_window_up_to_400_°C": {"rev-vdW-DF2": "350 to 400 °C", "r²SCAN+rVV10": "325 to 400 °C", "optB88-vdW": "350 to 400 °C", "RPBE": "none", "agreement": "The functionals disagree on whether there is one.", "rev-vdW-DF2, if every adsorbate crowds every other": "none", "rev-vdW-DF2, if the steps whose tops weren't found have no barrier": "350 to 400 °C", "what the precursor's own deposition leaves of each window if its carbon can also become graphite with no barrier": {"rev-vdW-DF2": "350 to 375 °C", "r²SCAN+rVV10": "none", "optB88-vdW": "350 to 375 °C"}, "caveat": "Within rev-vdW-DF2's window, a long dose of the precursor by itself favours solid C. It might go on decomposing on that solid, which the model can't show, so a real window may end far lower.", "solids_within_a_cycle": "At 375 °C rev-vdW-DF2 favours solid C after Co(iPr-amd)2, by 0.69 eV an atom; and Co3O4 after O2, by 0.67 eV an atom. The model keeps such atoms on top, for another dose to remove, so a real film may be less pure, or that solid.", "self-limited growth, without the window's other conditions": {"rev-vdW-DF2": "350 to 400 °C", "r²SCAN+rVV10": "300 to 400 °C", "optB88-vdW": "350 to 400 °C", "RPBE": "none"}}}